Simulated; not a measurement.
{"material": "amorphous Sb₅₃Te₂₂S₁₈Se₇", "family": "selector and phase-change alloys", "design": {"base": "Sb", "second": "Te", "second_percent": 22, "third": "S", "third_percent": 18, "fourth": "Se", "fourth_percent": 7}, "nominal_atomic_percent": {"S": 18.0, "Sb": 53.0, "Se": 7.0, "Te": 22.0}, "method": "One cell of this glass, which learned potentials quenched from the melt and DFT then relaxed. One cell's values scatter about the glass's. The melts were cooled under a load, which was chosen to bring six trial glasses near their measured densities. So fast a quench leaves more disorder than a real glass has, and the composition may really crystallise or unmix. VASP then calculated the cells in r²SCAN+rVV10 at one k-point, without spin. A cell counts as relaxed if no force is over 0.15 eV/Å. A learned potential proposes how the ions follow a strain or a field, and directions in which it slides are pinned. That can leave one cell's modulus a fifth too high. The moduli are Voigt's averages, an upper bound. Neighbours are counted within 0.4 Å of the sum of their covalent radii but not across four-membered rings, and their means are over the atoms. The mean bond length averages each kind of bond's median. The formation energy is from the elements' crystals and molecules, whose runs had their own cutoff and k-meshes, with no correction. The electrons' responses are plain r²SCAN's. The spectrum is of independent electrons on a finer mesh, with the empty bands raised by HSE06's shift. Tauc's line is fitted where α is 100,000 to 400,000 per cm. The index is at 1550 nm, from that spectrum alone. The index leaves out the defects' absorption, below the Tauc gap or under 0.25 eV in r²SCAN. A nearly gapless cell's index can be a fifth from the others'.", "check_against_measurements": {"summary": "Against measurements on chalcogenide films and glasses, this method's mean error, and its root-mean-square error in a change, were: density 3% low and 4% (32 cases, and 1 with no value); Young's modulus 14% low and 20% (32 cases); index 7% high and 11% (18 cases); dielectric constant κ 4% high and 24% (8 cases, and 2 with no value); Tauc gap 22% low and 29% (27 cases). Over amorphous materials of all sorts, they were 1% high and 2% for 50 bond lengths, and 1% high and 13% for 53 coordination numbers. Between like materials the Tauc gap did no better than predicting no change. There were too few cases to judge dielectric constant κ. No formation energy or thermal conductivity was compared.", "properties": {"density": {"bar": "met", "least_change_taken_as_resolved": "10%"}, "Young's modulus": {"bar": "missed, with an error in a change of 20%, against a bar of 13% and 44% for predicting no change", "least_change_taken_as_resolved": "22%"}, "refractive index": {"bar": "missed, with an error in a change of 11%, against a bar of 3.5% and 22% for predicting no change", "least_change_taken_as_resolved": "13%"}, "mean bond length": {"bar": "missed, with an error in a change of 2.7% among films, against a bar of 2% and 22% for predicting no change", "least_change_taken_as_resolved": "4%"}, "mean coordination number": {"bar": "missed, with an error in a change of 13% (15% among films), against a bar of 10% and 69% for predicting no change", "least_change_taken_as_resolved": "17%"}}, "failed": {"Tauc gap, between like materials": "an error in a change of 29%, against a bar of 9% and 24% for predicting no change"}}, "atoms_in_the_cell": {"S": 18, "Sb": 52, "Se": 7, "Te": 22}, "density_g_per_cm3": 5.422, "youngs_modulus_gpa": 24.748, "mean_coordination": 2.606, "mean_bond_length_angstrom": 2.761, "formation_energy_ev_per_atom": -0.056, "bulk_modulus_gpa": 19.038, "shear_modulus_gpa": 9.642, "failures": [], "structure_from_the_learned_potential": {"cubic_cell_side_angstrom": 14.474, "positions_angstrom": {"S": [[1.205, 5.922, 9.413], [10.291, 11.866, 0.476], [9.202, 11.5, 11.274], [6.476, 2.376, 13.983], [1.197, 8.973, 7.791], [0.02, 12.239, 6.893], [8.772, 8.243, 2.23], [11.496, 12.308, 8.728], [13.398, 2.411, 3.638], [7.988, 7.322, 6.231], [8.963, 0.552, 4.572], [9.021, 11.395, 3.886], [4.09, 9.829, 12.354], [8.795, 0.174, 12.849], [12.235, 13.319, 3.62], [13.878, 8.351, 14.1], [7.256, 7.244, 13.54], [12.107, 9.552, 6.705]], "Sb": [[10.328, 13.056, 5.146], [9.455, 6.532, 12.455], [11.191, 8.611, 2.723], [4.215, 1.584, 0.162], [14.158, 4.044, 10.053], [7.615, 5.461, 7.899], [4.092, 13.709, 10.987], [10.006, 2.689, 8.865], [4.726, 5.229, 7.855], [12.443, 3.815, 6.051], [14.445, 14.236, 10.474], [1.305, 3.039, 2.64], [6.07, 12.37, 9.217], [10.355, 13.717, 10.963], [0.913, 12.869, 12.849], [11.054, 7.614, 5.482], [4.029, 2.639, 5.682], [13.902, 7.307, 8.292], [0.529, 7.476, 12.023], [14.248, 0.851, 5.318], [5.839, 10.172, 4.12], [1.818, 12.765, 2.373], [5.187, 5.092, 12.065], [8.333, 0.734, 2.224], [1.274, 9.544, 0.593], [5.525, 9.837, 1.274], [4.069, 12.122, 0.197], [10.192, 10.267, 9.34], [5.886, 7.224, 4.0], [2.443, 0.414, 4.374], [13.842, 11.631, 9.292], [8.184, 5.856, 1.871], [8.133, 9.515, 14.004], [9.7, 2.461, 13.319], [8.004, 3.058, 6.333], [4.383, 7.067, 10.094], [6.696, 1.323, 11.708], [0.624, 3.095, 6.968], [2.057, 4.598, 4.955], [12.775, 5.68, 11.999], [14.456, 9.975, 5.893], [0.325, 5.362, 1.155], [3.001, 12.923, 6.465], [4.38, 7.196, 1.413], [12.065, 5.853, 2.434], [8.261, 12.334, 1.751], [5.978, 1.608, 7.886], [6.475, 10.624, 11.712], [1.429, 3.037, 12.227], [2.791, 11.104, 10.716], [12.191, 13.302, 1.082], [6.624, 9.096, 7.305]], "Se": [[4.01, 3.561, 1.752], [4.141, 10.607, 8.52], [12.86, 8.349, 10.421], [6.165, 12.85, 13.205], [8.526, 10.962, 7.459], [10.17, 5.288, 0.223], [10.498, 8.78, 12.952]], "Te": [[13.387, 3.557, 13.928], [1.947, 7.718, 2.686], [13.616, 6.507, 4.814], [11.252, 5.299, 8.291], [3.977, 3.005, 10.648], [0.848, 0.346, 0.5], [6.185, 3.406, 4.088], [5.809, 13.635, 6.352], [8.379, 0.059, 8.948], [12.687, 12.149, 12.497], [7.062, 8.082, 9.991], [9.765, 4.721, 3.956], [4.97, 14.048, 2.141], [10.918, 1.535, 1.282], [4.002, 7.341, 6.126], [2.385, 5.456, 13.42], [11.658, 2.141, 11.253], [13.999, 10.976, 2.252], [2.364, 0.335, 8.933], [11.841, 1.184, 7.351], [3.07, 10.69, 4.509], [7.7, 3.883, 10.826]]}}, "structure_relaxed_by_dft": {"cubic_cell_side_angstrom": 14.651, "positions_angstrom": {"S": [[1.234, 5.921, 9.677], [10.419, 12.032, 0.342], [9.155, 11.669, 11.254], [6.532, 2.495, 13.996], [1.295, 9.029, 8.03], [0.143, 12.382, 7.155], [8.833, 8.387, 2.31], [11.681, 12.524, 8.905], [13.847, 2.259, 3.45], [7.978, 7.415, 6.296], [9.039, 0.673, 4.443], [9.018, 11.73, 3.835], [4.034, 9.92, 12.542], [8.825, 0.201, 13.0], [12.345, 13.596, 3.577], [13.776, 8.211, 14.301], [7.205, 7.399, 13.821], [12.426, 9.653, 6.988]], "Sb": [[10.426, 13.378, 5.052], [9.326, 6.631, 12.714], [11.235, 8.766, 2.805], [4.385, 1.76, 0.272], [14.36, 3.981, 10.225], [7.592, 5.602, 8.01], [4.191, 13.798, 11.199], [10.044, 2.584, 8.73], [4.676, 5.428, 7.939], [12.594, 3.816, 6.112], [0.04, 14.558, 10.474], [1.428, 3.067, 2.711], [6.042, 12.381, 9.374], [10.485, 13.802, 11.153], [0.953, 13.13, 12.9], [11.276, 7.849, 5.645], [4.112, 2.702, 5.702], [14.183, 7.312, 8.46], [0.333, 7.391, 12.236], [14.645, 0.865, 5.342], [5.882, 10.336, 4.131], [1.64, 12.683, 2.81], [5.417, 5.079, 12.124], [8.543, 0.795, 2.069], [0.974, 9.537, 0.48], [5.443, 10.183, 1.275], [3.642, 12.432, 0.636], [10.396, 10.442, 9.481], [5.914, 7.401, 4.025], [2.701, 0.434, 4.455], [14.036, 11.855, 9.565], [8.286, 5.966, 2.014], [8.14, 9.689, 14.237], [9.905, 2.427, 13.364], [8.093, 3.206, 6.447], [4.512, 7.167, 10.259], [6.767, 1.242, 11.8], [0.641, 3.182, 6.959], [2.104, 4.691, 5.01], [12.881, 5.444, 12.225], [0.098, 10.124, 6.154], [0.404, 5.306, 1.104], [3.045, 13.182, 6.697], [4.406, 7.481, 1.398], [12.195, 6.046, 2.457], [8.416, 12.555, 1.619], [6.066, 1.741, 7.926], [6.367, 10.747, 11.978], [1.51, 2.864, 12.323], [2.732, 11.241, 10.936], [12.44, 13.321, 1.026], [6.88, 9.348, 7.422]], "Se": [[4.478, 3.829, 1.886], [4.037, 10.78, 8.692], [13.089, 8.339, 10.588], [5.887, 13.076, 13.225], [8.972, 10.944, 7.372], [10.174, 5.389, 0.272], [10.398, 8.906, 12.993]], "Te": [[13.629, 3.427, 14.157], [1.937, 7.904, 2.619], [13.742, 6.731, 4.809], [11.544, 5.214, 8.347], [3.979, 3.098, 10.691], [0.879, 0.108, 0.578], [6.203, 3.326, 3.891], [5.895, 13.864, 6.567], [8.491, 0.036, 9.12], [13.03, 12.065, 12.707], [7.157, 8.265, 10.118], [10.009, 4.881, 4.003], [5.204, 14.365, 2.103], [11.184, 1.445, 1.121], [4.119, 7.624, 6.207], [2.532, 5.142, 13.68], [11.841, 2.033, 11.319], [14.029, 10.898, 2.33], [2.368, 0.481, 8.956], [12.029, 1.186, 7.281], [3.124, 10.824, 4.715], [7.769, 3.823, 10.796]]}}, "run_times": ["melt and quench on a learned NEP in LAMMPS, and an anneal on PET-MAD-S 1.6, 6 runs (99 to 101 atoms): 664 to 1,846 s each on 4 vCPUs (AMD EPYC, Intel Xeon).", "r²SCAN+rVV10 relaxation in VASP, 6 runs (99 to 101 atoms): 643 to 1,749 s each on 16 vCPUs (AMD EPYC, Intel Xeon).", "r²SCAN response to a field in VASP (99 atoms): 3,632 s on 16 vCPUs (Intel Xeon).", "r²SCAN+rVV10 elastic constants in VASP, 5 runs (99 to 101 atoms): 957 to 1,307 s each on 16 vCPUs (AMD EPYC, Intel Xeon).", "HSE06 levels in VASP, 4 runs (99 to 101 atoms): 168 to 288 s each on 16 vCPUs (AMD EPYC, Intel Xeon).", "r²SCAN optical spectrum in VASP, 4 runs (99 to 101 atoms): 414 to 1,133 s each on 16 vCPUs (AMD EPYC, Intel Xeon).", "r²SCAN response to a field in VASP, with no result, 3 runs: 72 to 8,161 s each on 16 vCPUs (AMD EPYC, Intel Xeon).", "r²SCAN+rVV10 elastic constants in VASP, with no result: 223 s on 16 vCPUs (Intel Xeon)."]}